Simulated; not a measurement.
{"formula": "Ca3UNp2N6", "space_group": "C2/m", "property": "magnetic ground state among collinear orders", "method": {"name": "r²SCAN", "program": "dft", "known_error": "On compounds of Ce, Yb and the actinides in our tests, it told rightly whether a magnet has a net moment or is an antiferromagnet in 29 of 41, and gave moments to 30 of 43 that have no magnetic order."}, "notes": ["The moments are spins alone, and a site's is that within a sphere whose radius is about 0.4 of its atom's shortest bond.", "A label such as N1 counts that element's sites, in the structure's order.", "The values with spin–orbit coupling rest on a further run, with no atom moved and the spins started along c. All the others leave it out. A small change in an actinide's spin doesn't show that the coupling matters little.", "The polarisation is averaged over about 0.1 eV.", "A partly filled 5f shell has several states in r²SCAN, and a calculation can end in one that is up to 0.1 eV per atom above the lowest, with another gap and another ranking of the magnetic orders. In our tests, r²SCAN's volumes for metals with moments on uranium, plutonium or americium ran from 6% too small to 15% too large. In our tests against measurement, r²SCAN bound U₂N₃ too strongly, by 0.12 to 0.15 eV per atom, though it had UN's formation energy right.", "The moments on uranium and neptunium are the spins alone, without the orbital moment, which opposes the spin and is usually as large or larger. The real moments on uranium and neptunium, and their order, may be quite different, and in many such metals they vanish.", "r²SCAN can give a metal moments that are too large, or that the real one lacks, and can choose the wrong order."], "caution": "Some of these results are doubtful; see the notes after them.", "structure": {"cell": {"a": 6.092, "b": 10.55, "c": 6.058, "beta": 109.6}, "sites": [["Ca", "2a", 0, 0, 0], ["Ca", "4g", 0, 0.3346, 0], ["U", "2d", 0, 0.5, 0.5], ["Np", "4h", 0, 0.1668, 0.5], ["N", "4i", 0.252, 0, 0.7172], ["N", "8j", 0.2334, 0.3398, 0.72]], "relaxed_in": "r²SCAN", "starting_structure": "a calculated one from the Alexandria database"}, "values": {"magnetic_order": "ferromagnetic", "kind_of_order_is_decided_in_this_method": true, "net_moment_μB_per_formula_unit": 8.0, "magnetisation_T": 0.51, "site_moments_μB": {"U": 1.1, "Np": [3.06, 2.74], "N1": -0.09, "N2": -0.09}, "spin_polarisation_at_fermi_level_percent": 100, "whole_band_gap_of_the_insulating_spin_eV": 2.11, "with_spin_orbit": {"sizes_of_spin_moments_μB": {"U": 1.02, "Np": 2.72}, "net_spin_moment_μB_per_formula_unit": 7.64}, "without_it_on_the_same_k_points": {"sizes_of_spin_moments_μB": {"U": 1.11, "Np": 2.89}, "net_spin_moment_μB_per_formula_unit": 8.0}, "list_of_orders_from_another_structure_or_filling": [{"order": "parallel spins", "energy_meV_per_magnetic_atom": 0}, {"order": "spins opposed in half of the Np–U pairs at 3.51 Å, half at 6.06 Å and all of the Np–Np pairs at 6.07 Å", "energy_meV_per_magnetic_atom": 8.7}, {"order": "spins opposed in 1/3 of the Np–U pairs at 3.51 Å, 1/4 at 6.06 Å and 44% of the Np–Np pairs at 6.07 Å", "energy_meV_per_magnetic_atom": 9.4}, {"order": "spins opposed in all of the Np–U pairs at 3.51 Å, none at 6.06 Å and half of the Np–Np pairs at 6.07 Å (0.7 μB on U)", "energy_meV_per_magnetic_atom": 40}]}, "ground_state": {"method": "r²SCAN", "program": "dft", "energy_above_hull_meV_per_atom": 11}, "notes_on_the_results": {"notes": ["By their coarse meshes of k-points, the list's energies can be several meV off.", "The runs in the list of orders had another structure, spin state or filling of the orbitals than the ground state, so their energies don't measure the coupling of its spins.", "This is the lowest state found from 17 collinear starts. The list's distances and energies, per U or Np atom, are from rougher runs with fewer k-points, on the structure to which parallel spins first relaxed. With the two compared states relaxed and with the full k-points, the best other state lies 34 meV per U or Np atom higher. The list leaves out further states, from +10.4 up.", "Parallel spins gain 37 meV per U or Np atom by a distortion that changes the crystal's symmetry, to which an opposed order led. Much of that gain may come from another filling of the f orbitals, and not from the atoms' moves.", "A distortion to a lower symmetry shifts atoms by up to 0.03 Å, which is averaged out in the structure that is given. Before that averaging, half of Np has 6 N at 2.40 Å and half has 6 N (2 at 2.43 and 4 at 2.44 Å).", "Another order, which lay 10.4 meV per U or Np atom above parallel spins in the rougher runs, has no final run on this state's structure. So their lead may be smaller.", "It is a half-metal, with its gap in the minority spin. DFT can miss strong correlation in the 5f bands of uranium and neptunium, so the real states at the Fermi level may be quite different.", "Spin–orbit coupling takes the ground state's density of states at the Fermi level from 0.21 to 0.34 per eV per atom."]}}